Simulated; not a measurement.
{"series": "β-hydride elimination, as the reaction changes (crystal: InSb; face: (110); cover of the other sites: none; site: two bonded surface atoms; other atom's group: nothing)", "what_changes": "the reaction", "about": "These values are gathered from the members' own records, and the series may have further members that aren't given here. A pair of members is compared in the methods that have both. The methods disagree on it if two put it in opposite orders, each by more than any stated margin, and it's otherwise too close to tell if one is within that margin. Signs are counted likewise. A percentage is null where the mean size is within the margin. Agreement between methods doesn't show that they're right.", "quantities": [{"quantity": "the reaction energy, in eV", "methods_and_checks": ["Plane-wave PAW DFT on slabs in the DFT code, with no zero-point terms. A learned potential proposed the structures, r²SCAN+rVV10 converged them, and any other method is a single point on those. Too few measurements were found to check this sort of step. Against 2 barriers to ethylene's leaving from ethyl groups on Si(001), with and without Ge, with zero-point terms added and the lowest of our mechanisms for each, r²SCAN+rVV10 was off by 0.06 eV on average (3% of their mean size), and too high in 1. On the same structures the error was 0.17 eV (9%) in HSE06-D3(BJ), 0.16 eV (8%) in rev-vdW-DF2, 0.59 eV (31%) in RPBE. Both references rest on desorption peaks with an assumed prefactor, and are uncertain by about 15%. RPBE has no dispersion term, so can put a state that dispersion binds, as it does a large adsorbed molecule, far too high. The methods' agreement is therefore also counted without it."], "members": [{"member": "C(CH₃)₃* → H* + CH₂C(CH₃)₂(g), at two bonded surface atoms (In–C(CH₃)₃ and bare Sb)", "r²SCAN+rVV10": 1.12, "HSE06-D3(BJ)": 1.17, "rev-vdW-DF2": 0.83, "RPBE": 0.08}, {"member": "C₂H₅* → H* + C₂H₄(g), at two bonded surface atoms (In–C₂H₅ and bare Sb)", "r²SCAN+rVV10": 1.38, "HSE06-D3(BJ)": 1.46, "rev-vdW-DF2": 1.17, "RPBE": 0.79}], "agreement": {"margin": 0.03, "all methods but RPBE": {"on_each_member's_sign": {"agree": 2, "disagree": 0}, "on_each_pair's_order": {"agree": 1, "disagree": 0}}, "all methods": {"on_each_member's_sign": {"agree": 2, "disagree": 0}, "on_each_pair's_order": {"agree": 1, "disagree": 0}}, "HSE06-D3(BJ) against r²SCAN+rVV10": {"on_each_member's_sign": {"agree": 2, "disagree": 0}, "on_each_pair's_order": {"agree": 1, "disagree": 0}, "mean_difference": 0.065, "mean_absolute_difference_as_percent_of_the_mean_size": 5.2, "mean_absolute_difference_in_changes_between_members_as_percent_of_their_mean_size": 11.5}, "rev-vdW-DF2 against r²SCAN+rVV10": {"on_each_member's_sign": {"agree": 2, "disagree": 0}, "on_each_pair's_order": {"agree": 1, "disagree": 0}, "mean_difference": -0.25, "mean_absolute_difference_as_percent_of_the_mean_size": 20.0, "mean_absolute_difference_in_changes_between_members_as_percent_of_their_mean_size": 30.8}, "RPBE against r²SCAN+rVV10": {"on_each_member's_sign": {"agree": 2, "disagree": 0}, "on_each_pair's_order": {"agree": 1, "disagree": 0}, "mean_difference": -0.815, "mean_absolute_difference_as_percent_of_the_mean_size": 65.2, "mean_absolute_difference_in_changes_between_members_as_percent_of_their_mean_size": 173.1}}}]}